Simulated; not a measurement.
{"material": "amorphous Sb₁₀Se₉₀", "nominal_atomic_percent": {"Sb": 10.0, "Se": 90.0}, "how_its_cells_were_made": "A learned potential (a NEP) cooled 6 melts of about 100 atoms (starting temperature 1200 K) at 0.7 K/ps, under 0.3 GPa, and another, PET-MAD, annealed them. VASP, in r²SCAN+rVV10 without spin, then relaxed each glass's atoms and volume at 0 K. The melts were cooled under a load, which was chosen to bring six trial glasses near their measured densities. So fast a quench leaves more disorder than a real glass has, and the composition may really crystallise or unmix.", "cell": "Number 4 of 6. One cell's values scatter about the glass's.", "atoms_in_the_cell": {"Sb": 10, "Se": 90}, "structure": {"method": "A learned potential's quench, last relaxed in r²SCAN+rVV10 by our DFT code.", "cubic_cell_side_angstrom": 14.587, "positions_angstrom": {"Sb": [[2.59, 11.01, 5.69], [13.12, 2.12, 5.48], [4.56, 4.73, 12.57], [4.42, 7.35, 0.28], [9.67, 12.47, 14.14], [5.87, 4.27, 1.72], [5.2, 11.31, 2.77], [6.92, 11.16, 6.28], [13.0, 7.66, 1.41], [3.79, 10.27, 12.55]], "Se": [[3.52, 6.72, 6.05], [0.56, 8.19, 8.51], [6.69, 1.83, 13.31], [3.5, 7.05, 12.21], [2.76, 0.54, 2.27], [13.21, 3.67, 13.14], [3.6, 4.06, 0.34], [1.45, 12.71, 14.38], [11.31, 4.96, 13.58], [6.52, 5.91, 14.0], [13.81, 5.53, 4.55], [4.42, 12.69, 4.9], [9.43, 2.13, 3.79], [13.69, 11.4, 3.55], [5.58, 6.54, 2.82], [11.17, 8.63, 3.02], [1.06, 4.26, 5.11], [11.31, 6.58, 9.85], [0.4, 4.49, 14.42], [3.22, 5.25, 7.79], [9.13, 7.92, 6.74], [5.77, 1.93, 6.93], [12.06, 12.67, 2.47], [12.97, 11.51, 5.79], [1.72, 12.98, 7.28], [9.57, 13.51, 7.84], [12.22, 13.73, 10.73], [3.43, 12.85, 13.14], [6.57, 14.3, 12.3], [3.89, 9.71, 7.54], [7.08, 12.73, 13.95], [8.92, 11.03, 1.6], [8.14, 8.35, 10.88], [13.34, 2.42, 9.04], [14.47, 0.35, 4.09], [8.25, 0.37, 9.28], [2.2, 12.86, 2.03], [13.43, 10.67, 11.31], [4.19, 3.37, 3.95], [0.13, 8.35, 6.22], [9.84, 5.77, 3.93], [14.41, 5.15, 10.57], [8.48, 4.04, 4.8], [6.85, 7.54, 6.81], [1.85, 0.58, 9.71], [9.08, 5.68, 1.69], [5.57, 9.67, 14.36], [3.06, 5.39, 3.94], [9.33, 10.25, 7.1], [10.69, 5.04, 8.17], [5.58, 10.84, 10.71], [11.01, 12.34, 9.47], [10.1, 3.78, 0.7], [9.47, 10.01, 12.05], [7.53, 13.44, 3.02], [8.31, 13.18, 5.22], [4.86, 0.6, 1.2], [1.67, 9.62, 1.94], [12.84, 4.1, 2.77], [6.45, 1.01, 2.85], [0.18, 11.57, 8.35], [9.53, 8.77, 1.3], [13.33, 0.12, 2.1], [13.34, 0.58, 7.56], [1.6, 1.92, 11.59], [13.61, 9.89, 0.28], [0.16, 3.19, 1.79], [2.01, 4.14, 10.95], [9.81, 0.02, 1.05], [11.31, 1.15, 14.2], [4.19, 0.14, 9.94], [3.62, 9.22, 3.3], [8.91, 11.8, 10.72], [4.08, 11.61, 9.04], [0.87, 11.62, 10.68], [12.51, 9.23, 6.18], [8.5, 2.85, 12.15], [9.48, 6.52, 11.34], [5.45, 4.77, 8.55], [0.53, 7.77, 3.02], [13.94, 8.37, 11.57], [10.75, 1.07, 5.39], [6.85, 9.75, 4.12], [10.14, 1.18, 12.12], [5.04, 14.49, 7.74], [14.47, 5.88, 8.38], [0.58, 8.61, 13.59], [11.08, 3.04, 9.33], [6.11, 6.96, 9.03], [8.0, 2.23, 8.01]]}}, "density": {"method": "The volume that VASP's r²SCAN+rVV10 gave after the learned potential's quench.", "known_error": "It was about 4% under the measured density in 32 chalcogenide glasses and films.", "g_per_cm3": 4.45}, "thermal_conductivity": {"method": "Calculated by the harmonic theory of Allen and Feldman, in r²SCAN+rVV10 without spin, by our plane-wave PAW DFT code. That relaxed the cell's atoms again at its volume, to 0.003 eV/Å, and found its force constants by perturbation theory, at 300 eV and Γ. They were interpolated to 4×4×4 wavevectors, with the long-ranged forces of the Born charges. A mode's diffusivity sums its couplings to the others by the heat flux, and we gave that sum's delta function a Gaussian's standard deviation of 0.33 meV, which is four spacings of the lower half of the modes. The modes have Bose–Einstein statistics, and the structure is frozen at every temperature. Anharmonicity, the long free paths of sound waves, any electrons' heat and a film's interfaces are left out.", "known_error": "It usually reads low, and it failed its check on changes. For about 35 chalcogenide glasses and films at room temperature, it gave a median of about 0.75 of the measured value, and 0.6 to 1.15 for eight in ten. Most bulk selenides read about 0.7, as did Ge₂Sb₂Te₅, the best-measured film, while one laboratory's films and two Te-rich glasses mostly read high. It followed the changes among bulk Ge–Ga–Se glasses, but among like tellurides it did worse than assuming none. Other temperatures are unchecked, and many such glasses soften or crystallise below 600 K.", "at_300_k_w_per_m_k": 0.141, "along_x_y_and_z_at_300_k_w_per_m_k": [0.123, 0.153, 0.145], "by_temperature_w_per_m_k": {"100 K": 0.13, "150 K": 0.136, "200 K": 0.139, "250 K": 0.14, "300 K": 0.141, "400 K": 0.141, "500 K": 0.142, "600 K": 0.142}}, "run_times": ["r²SCAN+rVV10 relaxation, perturbation theory with a field and Allen–Feldman sums in our DFT code (100 atoms): 1,707 s on 16 vCPUs (AMD EPYC)."]}